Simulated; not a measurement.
{"formula": "Ca8Au2Ga", "space_group": "Cm", "property": "plasma frequency and Fermi velocity", "method": {"name": "r²SCAN", "program": "The DFT code and BoltzTraP2 26.3.1", "known_error": "In our tests on 28 metals, its plasma frequencies missed the measured ones by 13% in the median and were mostly too high, most of all in the magnets Fe and FeSn, at 1.7 and 2.6 times the measured."}, "notes": ["BoltzTraP2 interpolated the bands from 1412 irreducible k-points. The sums over the Fermi surface are at 300 K, without spin–orbit coupling. The plasma frequency is Drude's, unscreened. All electrons are taken to have one mean free path λ, which isn't calculated. Correlations that make electrons heavier are left out."], "values": {"plasma_frequency_eV": 2.1, "rms_fermi_velocity_1e5_m_per_s": 3.1, "resistivity_times_mean_free_path_1e-16_ohm_m2": 36.4, "lowest_plasma_frequency_eV": 2.0, "highest_plasma_frequency_eV": 2.17, "resistivity_times_mean_free_path_along_best_axis_1e-16_ohm_m2": 33.9, "resistivity_times_mean_free_path_along_worst_axis_1e-16_ohm_m2": 39.8}, "structure": {"cell": {"a": 9.241, "b": 13.522, "c": 5.814, "beta": 105.12}, "sites": [["Ca", "2a", 0, 0, 0], ["Ca", "2a", 0.2676, 0, 0.6244], ["Ca", "4b", 0.1312, 0.267, 0.8099], ["Ca", "4b", 0.3301, 0.3694, 0.3914], ["Ca", "4b", 0.4371, 0.1303, 0.2149], ["Au", "4b", 0.1355, 0.1843, 0.3125], ["Ga", "2a", 0.632, 0, 0.8967]], "relaxed_in": "r²SCAN", "starting_structure": "a calculated one from the Alexandria database"}, "ground_state": {"method": "r²SCAN", "program": "dft", "energy_above_hull_meV_per_atom": 80, "magnetic_order": "none"}, "notes_on_the_results": {"notes": ["The plasma frequency is 2.17 eV at 6° from a, 2.12 along b and 2.00 at 6° from the normal to the ab plane, with a root mean square of 2.10. On their own k-mesh, these sums have 0.56 states per eV and atom at the Fermi level.", "The resistivity times λ is 33.9 × 10⁻¹⁶ Ω m² at 7° from [10−1], 36.1 along b and 39.8 at 21° from the normal to the ab plane, with a harmonic mean of 36.4."]}, "run_times": {"this_property": ["r²SCAN single point with band energies, 7 runs (11 atoms, 150 k-points): from 16 s (bands at 63 k-points) to 97 s (bands at 1,412 k-points) on 16 vCPUs, summing to 5.5 min.", "BoltzTraP2, band interpolation and Boltzmann transport, 4 runs (11 atoms, 8 bands): from 2 s (63 irreducible k-points) to 8 s (1,412 irreducible k-points) on 4 vCPUs (AMD EPYC), summing to 15 s.", "Together these used 89 vCPU-minutes."]}}